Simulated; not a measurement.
{"formula": "Ba3In2O5Cl2", "space_group": "I4/mmm", "property": "infrared spectrum", "method": {"name": "r²SCAN, from the harmonic vibrations at Γ and the Born charges", "program": "dft", "known_error": "In our tests of r²SCAN on 200 measured infrared and Raman lines of 41 crystals, half of the frequencies were within 1.6% and nine in ten within 7%, soft ones worst, but no intensity was compared with a measurement."}, "notes": ["By symmetry, the optical modes are 4A1g + B1g + 5Eg, seen in Raman spectra alone; 5A2u + 6Eu, seen in infrared spectra alone; and B2u, seen in neither.", "Only a few kinds of bond are examined in naming a mode's motion, so it may also stretch others.", "The lines are at their harmonic, transverse frequencies. Stability away from Γ wasn't calculated. Intensities are areas, averaged over directions and for a mole of the formula as it's written. A relative one has the largest as 100, and is null where symmetry forbids the line. Brackets give the direction of the field that is absorbed. Only the main shares of the kinetic energy are given.", "The remaining notes are on the crystal's structure and ground state.", "The gap of an oxide of Zn, Cd, In or tetravalent Sn in r²SCAN is often half the real one."], "structure": {"cell": {"a": 4.254, "c": 25.125}, "sites": [["Ba", "2a", 0, 0, 0], ["Ba", "4e", 0, 0, 0.1605], ["In", "4e", 0, 0, 0.4177], ["O", "2b", 0, 0, 0.5], ["O", "8g", 0, 0.5, 0.0933], ["Cl", "4e", 0, 0, 0.2952]], "relaxed_in": "r²SCAN", "starting_structure": "a measured one from the Crystallography Open Database"}, "values": {"infrared_active_lines": 11, "strongest_line_cm-1": 240, "its_intensity_km_per_mol": 2062, "total_intensity_km_per_mol": 6409, "highest_polar_longitudinal_frequency_cm-1": 729, "lines": [{"frequency_cm-1": 48, "symmetry": "Eu (⊥ c)", "relative_intensity": 15, "raman_active": false, "kinetic_energy": "Ba 88%"}, {"frequency_cm-1": 50, "symmetry": "Eg", "relative_intensity": null, "raman_active": true, "kinetic_energy": "Ba 58%, In 23%"}, {"frequency_cm-1": 83, "symmetry": "A2u (∥ c)", "relative_intensity": 12, "raman_active": false, "kinetic_energy": "Ba 62%, Cl 34%"}, {"frequency_cm-1": 95, "symmetry": "A1g", "relative_intensity": null, "raman_active": true, "kinetic_energy": "Ba 78%"}, {"frequency_cm-1": 107, "symmetry": "Eu (⊥ c)", "relative_intensity": 13, "raman_active": false, "kinetic_energy": "O 32%, In 30%, Ba 26%"}, {"frequency_cm-1": 118, "symmetry": "A2u (∥ c)", "relative_intensity": 0, "raman_active": false, "kinetic_energy": "In 59%, Ba 31%"}, {"frequency_cm-1": 124, "symmetry": "Eg", "relative_intensity": null, "raman_active": true, "kinetic_energy": "In 59%, Ba 24%"}, {"frequency_cm-1": 150, "symmetry": "Eu (⊥ c)", "relative_intensity": 21, "raman_active": false, "kinetic_energy": "O 46%, Cl 36%"}, {"frequency_cm-1": 156, "symmetry": "A2u (∥ c)", "relative_intensity": 12, "raman_active": false, "kinetic_energy": "Ba 53%, Cl 45%"}, {"frequency_cm-1": 158, "symmetry": "Eu (⊥ c)", "relative_intensity": 2, "raman_active": false, "kinetic_energy": "Cl 39%, Ba 25%, O 24%"}, {"frequency_cm-1": 167, "symmetry": "Eg", "relative_intensity": null, "raman_active": true, "kinetic_energy": "Cl 83%, Ba 17%"}, {"frequency_cm-1": 175, "symmetry": "A1g", "relative_intensity": null, "raman_active": true, "kinetic_energy": "Cl 86%"}, {"frequency_cm-1": 185, "symmetry": "B2u", "relative_intensity": null, "raman_active": false, "kinetic_energy": "O 100%"}, {"frequency_cm-1": 189, "symmetry": "A1g", "relative_intensity": null, "raman_active": true, "kinetic_energy": "In 79%"}, {"frequency_cm-1": 198, "symmetry": "B1g", "relative_intensity": null, "raman_active": true, "kinetic_energy": "O 100%"}, {"frequency_cm-1": 240, "symmetry": "Eu (⊥ c)", "relative_intensity": 100, "raman_active": false, "kinetic_energy": "O 86%"}, {"frequency_cm-1": 243, "symmetry": "Eg", "relative_intensity": null, "raman_active": true, "kinetic_energy": "O 88%"}, {"frequency_cm-1": 307, "symmetry": "A2u (∥ c)", "relative_intensity": 35, "raman_active": false, "kinetic_energy": "O 86%"}, {"frequency_cm-1": 389, "symmetry": "A1g", "relative_intensity": null, "raman_active": true, "kinetic_energy": "O 85%"}, {"frequency_cm-1": 535, "symmetry": "Eu (⊥ c)", "relative_intensity": 80, "raman_active": false, "kinetic_energy": "O 94%", "motion": "stretches In–O"}, {"frequency_cm-1": 536, "symmetry": "Eg", "relative_intensity": null, "raman_active": true, "kinetic_energy": "O 94%", "motion": "stretches In–O"}, {"frequency_cm-1": 707, "symmetry": "A2u (∥ c)", "relative_intensity": 22, "raman_active": false, "kinetic_energy": "O 95%", "motion": "stretches In–O"}]}, "ground_state": {"method": "r²SCAN", "program": "dft", "energy_above_hull_meV_per_atom": 0, "magnetic_order": "none"}, "notes_on_the_results": {"notes": ["The Born charges, as means over directions and each element's atoms, are 2.62 for Ba, 3.25 for In, −2.32 for O and −1.39 for Cl. A line's dipole needn't follow from the mean Born charges, since their principal values run from −2.97 to −1.81 for O."]}, "run_times": {"this_property": ["r²SCAN DFPT Γ-point phonons, permittivity and Born charges with their ground state (12 atoms, 100 k-points, further k-points of its own for the field's response): 94 s on 4 vCPUs (Intel Xeon 6975P-C)."]}}